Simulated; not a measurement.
{"formula": "Bi2(SeO3)2(SeO4)", "space_group": "C2/c", "property": "Raman spectrum", "method": {"name": "harmonic modes at Γ, from force constants, Born charges and Raman tensors by perturbation theory in r²SCAN, with Placzek's formula for a powder's areas at 532 nm and 300 K, off resonance", "program": "The DFT code, with our own scripts for the modes, their symmetries and their areas", "known_error": "In our tests on 40 insulators, half of 110 measured Raman lines were met within 1.4%, and nine in ten within 7%; the line of largest area was the one that is measured strongest in 8 of 10 crystals (whose spectra we took from memory), and no efficiency was set against a measured one."}, "notes": ["Strongest means of largest area. Widths aren't calculated, and a narrow line may stand taller.", "Only a few kinds of bond are examined in naming a mode's motion, so it may also stretch others.", "The vibrations are calculated without spin–orbit coupling, which can shift them with such heavy atoms.", "The remaining notes are on the crystal's structure and ground state.", "With spin–orbit coupling a gap in r²SCAN is usually too narrow, so it needn't be nearer the real one than the gap without."], "caution": "Some of these results are doubtful; see the notes after them.", "values": {"lines_allowed_by_symmetry": 45, "strongest_line_cm-1": 851, "strongest_line_percent_of_area": 11, "strongest_line_efficiency_1e-9_per_cm_per_sr": 190, "total_efficiency_1e-9_per_cm_per_sr": 1700, "lines": [{"frequency_cm-1": 47, "symmetry": "Bg", "area_percent_of_strongest": null, "kinetic_energy_and_motion": "Bi 65%, O 27%"}, {"frequency_cm-1": 52, "symmetry": "Ag", "area_percent_of_strongest": 49, "kinetic_energy_and_motion": "Bi 62%, Se 22%, O 16%"}, {"frequency_cm-1": 55, "symmetry": "Bg", "area_percent_of_strongest": 24, "kinetic_energy_and_motion": "O 64%, Bi 23%"}, {"frequency_cm-1": 61, "symmetry": "Bg", "area_percent_of_strongest": 13, "kinetic_energy_and_motion": "Bi 52%, O 35%"}, {"frequency_cm-1": 71, "symmetry": "Ag", "area_percent_of_strongest": 12, "kinetic_energy_and_motion": "Bi 69%, Se 17%"}, {"frequency_cm-1": 84, "symmetry": "Bg", "area_percent_of_strongest": 4, "kinetic_energy_and_motion": "Bi 72%"}, {"frequency_cm-1": 86, "symmetry": "Ag", "area_percent_of_strongest": 20, "kinetic_energy_and_motion": "Bi 59%, O 30%"}, {"frequency_cm-1": 88, "symmetry": "Bg", "area_percent_of_strongest": 12, "kinetic_energy_and_motion": "O 57%, Se 35%"}, {"frequency_cm-1": 91, "symmetry": "Ag", "area_percent_of_strongest": 23, "kinetic_energy_and_motion": "Bi 49%, Se 29%, O 23%"}, {"frequency_cm-1": 110, "symmetry": "Ag", "area_percent_of_strongest": 15, "kinetic_energy_and_motion": "Se 44%, O 37%, Bi 18%"}, {"frequency_cm-1": 118, "symmetry": "Bg", "area_percent_of_strongest": 20, "kinetic_energy_and_motion": "O 52%, Se 41%; shifts SeO₄ groups"}, {"frequency_cm-1": 126, "symmetry": "Bg", "area_percent_of_strongest": "<1", "kinetic_energy_and_motion": "O 45%, Se 40%; shifts SeO₃ groups"}, {"frequency_cm-1": 136, "symmetry": "Ag", "area_percent_of_strongest": 32, "kinetic_energy_and_motion": "Se 55%, O 44%; shifts SeO₃ groups"}, {"frequency_cm-1": 149, "symmetry": "Ag", "area_percent_of_strongest": 10, "kinetic_energy_and_motion": "Se 46%, O 42%; shifts SeO₃ groups"}, {"frequency_cm-1": 151, "symmetry": "Bg", "area_percent_of_strongest": "<1", "kinetic_energy_and_motion": "O 63%, Bi 19%, Se 18%"}, {"frequency_cm-1": 158, "symmetry": "Bg", "area_percent_of_strongest": 3, "kinetic_energy_and_motion": "O 63%, Se 26%"}, {"frequency_cm-1": 164, "symmetry": "Bg", "area_percent_of_strongest": 12, "kinetic_energy_and_motion": "O 50%, Se 48%"}, {"frequency_cm-1": 176, "symmetry": "Bg", "area_percent_of_strongest": 8, "kinetic_energy_and_motion": "O 48%, Se 42%"}, {"frequency_cm-1": 190, "symmetry": "Ag", "area_percent_of_strongest": 9, "kinetic_energy_and_motion": "O 79%; turns SeO₄ groups"}, {"frequency_cm-1": 204, "symmetry": "Ag", "area_percent_of_strongest": 23, "kinetic_energy_and_motion": "O 71%, Se 25%; turns SeO₃ groups"}, {"frequency_cm-1": 244, "symmetry": "Ag", "area_percent_of_strongest": 37, "kinetic_energy_and_motion": "O 80%, Se 18%"}, {"frequency_cm-1": 254, "symmetry": "Bg", "area_percent_of_strongest": "<1", "kinetic_energy_and_motion": "O 80%, Se 17%; turns SeO₃ groups"}, {"frequency_cm-1": 264, "symmetry": "Bg", "area_percent_of_strongest": 9, "kinetic_energy_and_motion": "O 69%, Se 24%; turns SeO₃ groups"}, {"frequency_cm-1": 271, "symmetry": "Ag", "area_percent_of_strongest": 62, "kinetic_energy_and_motion": "O 85%"}, {"frequency_cm-1": 279, "symmetry": "Ag", "area_percent_of_strongest": 13, "kinetic_energy_and_motion": "O 93%"}, {"frequency_cm-1": 360, "symmetry": "Ag", "area_percent_of_strongest": 26, "kinetic_energy_and_motion": "O 93%; bends SeO₄ groups"}, {"frequency_cm-1": 372, "symmetry": "Ag", "area_percent_of_strongest": 57, "kinetic_energy_and_motion": "O 84%, Se 16%"}, {"frequency_cm-1": 391, "symmetry": "Bg", "area_percent_of_strongest": 7, "kinetic_energy_and_motion": "O 83%, Se 15%; bends SeO₃ groups"}, {"frequency_cm-1": 398, "symmetry": "Bg", "area_percent_of_strongest": 7, "kinetic_energy_and_motion": "O 89%; bends SeO₃ groups"}, {"frequency_cm-1": 401, "symmetry": "Bg", "area_percent_of_strongest": 7, "kinetic_energy_and_motion": "O 82%, Se 18%; bends SeO₄ groups"}, {"frequency_cm-1": 406, "symmetry": "Ag", "area_percent_of_strongest": 74, "kinetic_energy_and_motion": "O 93%"}, {"frequency_cm-1": 414, "symmetry": "Ag", "area_percent_of_strongest": 21, "kinetic_energy_and_motion": "O 93%; bends SeO₃ groups"}, {"frequency_cm-1": 456, "symmetry": "Bg", "area_percent_of_strongest": 2, "kinetic_energy_and_motion": "O 78%, Se 20%; bends SeO₄ groups"}, {"frequency_cm-1": 465, "symmetry": "Ag", "area_percent_of_strongest": 21, "kinetic_energy_and_motion": "O 86%; bends SeO₃ groups"}, {"frequency_cm-1": 475, "symmetry": "Bg", "area_percent_of_strongest": 2, "kinetic_energy_and_motion": "O 87%; bends SeO₃ groups"}, {"frequency_cm-1": 619, "symmetry": "Ag", "area_percent_of_strongest": 12, "kinetic_energy_and_motion": "O 84%, Se 16%; stretches Se–O antisymmetrically"}, {"frequency_cm-1": 659, "symmetry": "Bg", "area_percent_of_strongest": 8, "kinetic_energy_and_motion": "O 85%; stretches Se–O antisymmetrically"}, {"frequency_cm-1": 682, "symmetry": "Ag", "area_percent_of_strongest": 28, "kinetic_energy_and_motion": "O 82%, Se 18%; stretches Se–O antisymmetrically"}, {"frequency_cm-1": 697, "symmetry": "Bg", "area_percent_of_strongest": 9, "kinetic_energy_and_motion": "O 80%, Se 19%; stretches Se–O antisymmetrically"}, {"frequency_cm-1": 804, "symmetry": "Ag", "area_percent_of_strongest": 53, "kinetic_energy_and_motion": "O 89%; stretches Se–O"}, {"frequency_cm-1": 811, "symmetry": "Bg", "area_percent_of_strongest": "<1", "kinetic_energy_and_motion": "O 88%; stretches Se–O"}, {"frequency_cm-1": 834, "symmetry": "Ag", "area_percent_of_strongest": 47, "kinetic_energy_and_motion": "O 90%; stretches Se–O"}, {"frequency_cm-1": 850, "symmetry": "Bg", "area_percent_of_strongest": 24, "kinetic_energy_and_motion": "O 81%, Se 19%; stretches Se–O antisymmetrically"}, {"frequency_cm-1": 851, "symmetry": "Ag", "area_percent_of_strongest": 100, "kinetic_energy_and_motion": "O 92%; stretches Se–O"}, {"frequency_cm-1": 877, "symmetry": "Bg", "area_percent_of_strongest": 15, "kinetic_energy_and_motion": "O 80%, Se 20%; stretches Se–O antisymmetrically"}], "optical_modes_by_where_symmetry_allows_them": {"Raman": "22Ag + 23Bg", "infrared": "21Au + 21Bu"}, "mean_electronic_permittivity": 4.02}, "structure": {"cell": {"a": 15.994, "b": 7.568, "c": 8.089, "beta": 112.99}, "sites": [["Bi", "8f", 0.18, 0.1536, 0.1505], ["Se", "4e", 0, 0.8911, 0.25], ["Se", "8f", 0.1261, 0.4271, 0.4675], ["O", "8f", 0.0196, 0.2282, 0.9318], ["O", "8f", 0.0927, 0.0121, 0.305], ["O", "8f", 0.1294, 0.3747, 0.2654], ["O", "8f", 0.1914, 0.2711, 0.6112], ["O", "8f", 0.2053, 0.3995, 0.0185]], "relaxed_in": "r²SCAN", "starting_structure": "a measured one from the Crystallography Open Database"}, "ground_state": {"method": "r²SCAN", "program": "dft", "energy_above_hull_meV_per_atom": 0, "magnetic_order": "none"}, "notes_on_the_results": {"notes": ["Its lines under 50 cm⁻¹ aren't counted among the strongest, in the shares or in the efficiencies. They lie close to the laser's own line, and their areas go nearly as the inverse square of an unsure frequency. As calculated, and in percent of the strongest line above 50 cm⁻¹, the area is 20 at 47 cm⁻¹.", "The line at 406 cm⁻¹ is 74% as strong as the strongest, so the calculation's error could make them change places.", "A spectrum might not resolve the strongest and the line at 849.9 cm⁻¹. As one line, they would have an efficiency of 232 × 10⁻⁹ per cm and steradian, but only vibrations that symmetry makes equal count as one line here.", "In the vibration at 851 cm⁻¹, with the largest move of an atom taken as 0.1 Å, the first-order changes of length include 0.00 to +0.11 Å for Se–O (1.65 to 1.76 Å long, and changing most at 1.65) and −0.08 to −0.01 Å for Bi–O (2.21 to 2.55 Å long, and changing most at 2.45).", "For the three strongest lines above 50 cm⁻¹, the sites with at least 15% of the kinetic energy are: O2 (82%) in the Ag line at 851 cm⁻¹; O3 (35%) and O1 (28%) in the Ag line at 406 cm⁻¹; O2 (29%), O1 (17%) and O5 (15%) in the Ag line at 271 cm⁻¹. An element's sites are numbered in the structure's order.", "A separate calculation of its harmonic spectrum, by frozen waves, found no imaginary mode at its own wavevectors.", "The remaining notes are on the crystal's structure and ground state.", "The ground state's band edges weren't searched for again with spin–orbit coupling, so its gap with that may be too wide.", "Without spin–orbit coupling, a wide gap in r²SCAN of an oxide of Bi is typically within about 10% of the measured edge of absorption."]}, "run_times": {"this_property": ["r²SCAN DFPT Γ-point phonons, permittivity and Born charges with their ground state (30 atoms, 3×3×3 k-mesh, further k-points of its own for the field's response): 75 s on 16 vCPUs (AMD EPYC).", "r²SCAN DFPT Raman tensors and χ⁽²⁾ with their ground state (30 atoms, 2×2×2 k-mesh, 3×3×3 k-mesh for the density and further k-points of its own for the field's response): 2.6 min on 16 vCPUs (AMD EPYC).", "Together these used 61 vCPU-minutes."]}}